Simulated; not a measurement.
{"formula": "Ca5Ag2Ga", "space_group": "I4/mcm", "property": "orbital make-up of the electronic states", "method": {"name": "r²SCAN, with Löwdin's projections of the states", "program": "our DFT code", "known_error": "In our tests on 61 crystals, our DFT code and VASP agreed within 0.05 eV on a centre and 1 point on a share nine times in ten, but another choice of orbitals often changes a share by 10 to 60% of itself, and typically moves a centre by 0.1 eV, or by 0.3 for an early metal's d and 0.7 for a metal's p."}, "notes": ["Our DFT code projects the states on free atoms' orbitals, made orthogonal by Löwdin's method, and our own script averages over energy, so counts and shares are approximate.", "A shell's centre is the mean energy of the middle 80% of its filled states, over all its element's atoms, and its marks are the means around their 10% and 90% points. Its count includes its share of the bonds, so a formally empty shell has one too.", "Energies are from the Fermi level, and states are counted down to −12 eV, or −17 for Ga 4s and Ga 4p. A shell may have gaps between its marks, so its centre is a mean and needn't be a level. Weight in a distant band can pull a mark far out, and the centre too.", "Densities of states are of both spins, and are converged to about 5%, except beside narrow peaks and in dips. Those at the Fermi level are averaged over about 0.1 eV, so beside a steep edge they take in its tail.", "The rest of the states lies in shells that aren't named, such as most elements' outer s, or in no orbital, as between the atoms. Most metals' empty p shells aren't projected on, so their neighbours' counts and shares take in part of that weight.", "The empty d shell of Ca is projected on for the shares, and not for the counts.", "The d shell of Ca is wide enough to take in part of the neighbours' states, so its weight at the Fermi level can be too high."], "structure": {"cell": {"a": 7.949, "c": 14.802}, "sites": [["Ca", "4c", 0, 0, 0], ["Ca", "16l", 0.1723, 0.6723, 0.1466], ["Ag", "8h", 0.377, 0.877, 0], ["Ga", "4a", 0, 0, 0.25]], "relaxed_in": "r²SCAN", "starting_structure": "a calculated one from the Alexandria database"}, "values": {"filled_shells": {"Ag 4d": {"electrons_per_atom": 9.9, "centre_eV": -5.2, "lower_mark_eV": -5.7, "upper_mark_eV": -4.8}, "Ga 4s": {"electrons_per_atom": 1.7, "centre_eV": -5.74, "lower_mark_eV": -6.2, "upper_mark_eV": -3.1}, "Ga 4p": {"electrons_per_atom": 3.6, "centre_eV": -1.14, "lower_mark_eV": -2.4, "upper_mark_eV": -0.3}}, "states_at_the_fermi_level_per_eV_per_atom": 0.61, "mean_states_per_eV_per_atom_in_ranges_from_the_fermi_level": {"−1.5 to 0 eV": 0.54, "−0.3 to 0 eV": 0.56, "0 to 0.3 eV": 0.66, "0 to 1.5 eV": 0.8}, "shares_at_the_fermi_level_percent": {"Ca 3d": 50, "Ga 4p": 17, "Ag 4d": 1, "Ga 4s": 1, "the rest": 32}, "states_at_the_fermi_level_per_eV_per_atom_of_its_element": {"Ca 3d": 0.49, "Ag 4d": 0.028, "Ga 4s": 0.025, "Ga 4p": 0.81}}, "ground_state": {"method": "r²SCAN", "program": "our DFT code", "energy_above_hull_meV_per_atom": 0, "magnetic_order": "none"}, "notes_on_the_results": {"notes": ["Within 1.5 eV of the Fermi level the density of states, per eV and atom and averaged over about 0.1 eV, is highest (1.13) at +1.05 eV. It stays above half of that from −0.18 to +1.28 eV. Within 1.5 eV of the Fermi level it is lowest (0.38) at the lower end of that range."]}, "run_times": {"this_property": ["Our DFT code, r²SCAN single point with density of states, 2 runs (16 atoms, 5×5×5 k-mesh, 10×10×10 k-mesh for the density of states): 41 to 43 s each on 16 vCPUs (AMD EPYC).", "Of these, the runs added for the analysis of the shells (methods run: r²SCAN) used 11 vCPU-minutes.", "Of these, the runs added for the analysis of the Fermi level (methods run: r²SCAN) used 11 vCPU-minutes.", "A calculation may also rest on runs that weren't added for it."]}}